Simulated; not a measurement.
{"material": "amorphous Zr₆₉W₁₉B₇P₅", "nominal_atomic_percent": {"B": 7.0, "P": 5.0, "W": 19.0, "Zr": 69.0}, "how_its_cells_were_made": "The learned potential PET-MAD-S 1.6 cooled 6 melts of about 100 atoms (starting temperature 4400 to 4500 K) at 120 K/ps, with its pressure corrected to DFT's, to 45% of their starting temperature, and then to 300 K in a few ps. VASP, in r²SCAN at one k-point, without spin, then relaxed each glass's atoms and volume at 0 K. So fast a quench leaves more disorder than a real glass has, and the composition may really crystallise or unmix.", "cells": 6, "density": {"method": "The volume that VASP's r²SCAN gave after the learned potential's quench.", "known_error": "Against 31 measured amorphous metals it was 3% high on average, and its root-mean-square error in a change was 9%.", "g_per_cm3": 8.22}, "resistivity": {"method": "Calculated by the Kubo–Greenwood formula, in r²SCAN without spin, by our plane-wave PAW DFT code, at 500 eV on a shifted 3×3×3 mesh. The formula's delta function is broadened to a half-width of 0.1 eV at 1/e of its height. The cells' conductivities are averaged over the axes and then over the cells. The structure is VASP's relaxed one, with no thermal motion, so the temperature enters only by the Fermi function. Spin–orbit coupling, localisation beyond the cell, and a real sample's impurities, voids and surfaces are left out.", "known_error": "It narrowly missed our bar on 93 measured amorphous metals with under 40% of Mn, Fe and Co. It was about 10% low on average, and the root-mean-square error of the logarithm was 26% (32% among films), against 53% for one constant. By a split made afterwards, the 71 that are based on transition metals give 21% against 28%, with 83% of clearly different pairs in the right order, where our bar is 85%. All ten that measure over 300 µΩ cm came out at 0.4 to 0.7 of that. Only one of the 93 held nitrogen, and none was a boride or phosphide of an early transition metal.", "numerical_tests": "In tests on other cells, a 4×4×4 mesh moved seven resistivities by −2 to +7%. In PBEsol, 200 atoms moved three glasses' by about 1%, and raised a better conductor's by 19%. Our own sum on VASP's matrix elements agreed within 3% in three cells, in r²SCAN and PBEsol.", "cautions": ["Some of these results are doubtful; see the notes after them."], "at_300_k_microohm_cm": 166.0, "its_standard_error_over_the_cells": 3.0, "by_cell_microohm_cm": {"1": 175.0, "2": 160.0, "3": 172.0, "4": 161.0, "5": 164.0, "6": 165.0}, "at_other_broadenings_microohm_cm": {"0.05 eV": 170.0, "0.2 eV": 161.0, "0.4 eV": 153.0}, "notes_on_the_results": {"cautions": ["In cells 3 and 6, the program found no broadening at which the conductivity is level at 300 K.", "Among the checked alloys that were calculated at 100 to 200 µΩ cm, one constant did as well as this method (22%), so a small difference from another such alloy may not be real."]}}, "thermal_conductivity": {"method": "The electrons' part is from the same Kubo–Greenwood sums, in r²SCAN without spin, by our plane-wave PAW DFT code. The vibrations' part is by the harmonic theory of Allen and Feldman, in r²SCAN without spin, by our plane-wave PAW DFT code. That relaxed the atoms of cells 1 and 2 again, and found the force constants by perturbation theory, at 500 eV and Γ with the levels smeared by 0.2 eV. They were interpolated to 4×4×4 wavevectors, and the theory's delta function was given a standard deviation of 0.47 to 0.48 meV. The structure is frozen at every temperature. Anharmonicity and the long free paths of sound waves are left out.", "known_error": "It failed our check on 17 totals from laboratories, with a root-mean-square error of the logarithm of 44%, against 42% for a guess from one resistivity for all. Without one paper's three Fe–Sn films, whose values are indirect, those are 27 and 39%. By a split made afterwards, the seven non-magnetic ones, all bulk glasses of Zr or Pd, give 9 and 15%, but are too few to judge by. The electrons' part has the resistivity's error. In five non-magnetic glasses the vibrations' part was 0.4 to 0.8 of what the measured total leaves after the Wiedemann–Franz law. Only room temperature was compared.", "cautions": ["Some of these results are doubtful; see the notes after them."], "total_at_300_k_w_per_m_k": 4.98, "electrons_part_at_300_k_w_per_m_k": 4.47, "their_lorenz_number_v2_per_k2": 2.47e-08, "vibrations_part_at_300_k_w_per_m_k": 0.51, "total_by_temperature_w_per_m_k": {"100 K": 1.89, "150 K": 2.69, "200 K": 3.45, "250 K": 4.22, "300 K": 4.98, "400 K": 6.52, "500 K": 8.07, "600 K": 9.63}, "notes_on_the_results": {"cautions": ["In cell 1, some interpolated modes away from Γ are imaginary, and are left out."]}}, "thermopower": {"method": "The same Kubo–Greenwood sums, in r²SCAN without spin, by our plane-wave PAW DFT code.", "known_error": "It isn't converged in the mesh or the broadening, and halving or doubling that flipped its sign in about a third of 270 alloys. In three papers' nine glasses, eight of them based on Ca or Ga, its sign was right, and its root-mean-square error was 4 µV/K, against 6 for guessing zero. It didn't follow their changes with composition.", "at_300_k_microvolt_per_k": 2.8, "its_standard_error_over_the_cells": 1.0, "at_other_broadenings_microvolt_per_k": {"0.05 eV": 4.9, "0.2 eV": 1.6}}, "density_of_states": {"method": "Our sums over the same levels, in r²SCAN without spin, by our plane-wave PAW DFT code, each broadened by exp(−x²/s²) with s = 0.15 eV, and counting both spins.", "known_error": "It wasn't checked against measurements. A measured Sommerfeld coefficient is larger than the bare one, by the electrons' coupling to vibrations and spins.", "at_the_fermi_level_per_ev_and_atom": 0.91, "bare_sommerfeld_coefficient_mj_per_k2_and_mole_of_atoms": 2.1, "by_depth_below_the_fermi_level_per_ev_and_atom": {"0.5 eV": 1.1, "1 eV": 1.15, "1.5 eV": 1.11, "2 eV": 1.01, "2.5 eV": 0.9, "3 eV": 0.77, "3.5 eV": 0.51, "4 eV": 0.37, "4.5 eV": 0.35, "5 eV": 0.27, "5.5 eV": 0.2, "6 eV": 0.07, "6.5 eV": 0.02, "7 eV": 0.04, "7.5 eV": 0.1, "8 eV": 0.06}}, "thermodynamics": {"method": "Our harmonic sums over the modes of cells 1 and 2, in r²SCAN without spin, by our plane-wave PAW DFT code, at constant volume and with no part for electrons or spins.", "known_error": "They weren't checked against measurements. They leave out anharmonicity, expansion, the glass transition and the configurational entropy.", "heat_capacity_j_per_g_k": {"100 K": 0.165, "150 K": 0.199, "200 K": 0.217, "250 K": 0.226, "300 K": 0.232, "400 K": 0.239, "500 K": 0.242, "600 K": 0.244}, "vibrational_entropy_at_300_k_j_per_k_and_mole_of_atoms": 36.0, "zero_point_energy_mev_per_atom": 31.0}, "run_times": ["r²SCAN ground state and Kubo–Greenwood sums in our DFT code, 6 runs (100 atoms): 312 to 406 s each on 16 vCPUs (AMD EPYC).", "r²SCAN relaxation, perturbation theory and Allen–Feldman sums in our DFT code, 2 runs (100 atoms): 3,026 to 3,265 s each on 16 vCPUs (AMD EPYC)."]}